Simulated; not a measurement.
{"formula": "Y4HfIn5", "space_group": "P4/mmm", "property": "a calculation that gave no result", "of": {"calculation": "magnetocrystalline anisotropy", "settings": {"functional": "r2SCAN", "self-consistent": false}}, "method": {"name": "magnetocrystalline anisotropy, for the crystal as relaxed in r²SCAN", "program": "dft"}, "notes": ["The remaining notes are on the crystal's structure and ground state.", "r²SCAN can give a metal moments that are too large, or that the real one lacks, and can choose the wrong order."], "caution": "The crystal's structure or ground state is in some doubt; see the notes after the results.", "structure": {"cell": {"a": 3.769, "c": 17.936}, "sites": [["Y", "2g", 0, 0, 0.188], ["Y", "2g", 0, 0, 0.3958], ["Hf", "1a", 0, 0, 0], ["In", "1d", 0.5, 0.5, 0.5], ["In", "2h", 0.5, 0.5, 0.0857], ["In", "2h", 0.5, 0.5, 0.2925]], "relaxed_in": "r²SCAN", "starting_structure": "a calculated one from the Alexandria database"}, "ground_state": {"method": "r²SCAN", "program": "dft", "energy_above_hull_meV_per_atom": 77, "magnetic_order": "antiferromagnetic", "kind_of_order_is_decided_in_this_method": false}, "notes_on_the_results": {"notes": ["The anisotropy is not settled, since the spins' response to spin–orbit coupling could not be solved.", "The remaining notes are on the crystal's structure and ground state.", "Started from a learned potential's guess instead, DFT relaxes the crystal into another form, with space group P4/mmm and 25.13 Å³ per atom, which is 24 meV per atom lower, and which the energy above the hull doesn't count.", "The magnetic order is undecided, since the lowest states are too close to rank with confidence."]}, "run_times": {"this_calculation": ["r²SCAN single point with force-theorem magnetic anisotropy, stopped by an error (20 atoms, 98 k-points, spin-polarised): 1.8 min on 16 vCPUs (AMD EPYC)."]}}